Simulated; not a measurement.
{"formula": "CaGeBr", "space_group": "R-3m", "property": "effective masses", "method": {"name": "r²SCAN+rVV10 without spin–orbit coupling or phonons, as the bare bands' conductivity masses, averaged over each edge's carriers at 300 K", "program": "The DFT code and BoltzTraP2 26.3.1", "known_error": "In our tests against HSE06 with spin–orbit coupling, r²SCAN's mean masses were 8% off for the electrons of 12 semiconductors and 13% off for the holes of nine, which were mostly too light."}, "notes": ["A carrier's mass is the harmonic mean over directions.", "The distance to the next band is the least at one k-point, among the states within 0.1 eV of the edge.", "Coordinates of k are in the reciprocal axes of the conventional cell."], "caution": "Some of these results are doubtful; see the notes after them.", "structure": {"cell": {"a": 4.059, "c": 34.029}, "sites": [["Ca", "6c", 0, 0, 0.0721], ["Ge", "6c", 0, 0, 0.3486], ["Br", "6c", 0, 0, 0.2133]], "relaxed_in": "r²SCAN+rVV10", "starting_structure": "a calculated one from the Alexandria database"}, "values": {"electron_mass_mₑ": 0.28, "electron_masses_by_direction_mₑ": {"in the ab plane": 0.19, "along c": 19}, "electron_density_of_states_mass_mₑ": 1.0, "effective_density_of_conduction_states_at_300_K_per_cm3": 2.6e+19, "conduction_bottom_at": "zone-boundary point k = (0, 0, 1.5)", "distance_to_the_next_conduction_band_eV": 1.06, "hole_mass_mₑ": 0.63, "hole_masses_by_direction_mₑ": {"in the ab plane": 0.86, "along c": 0.41}, "hole_density_of_states_mass_mₑ": 0.63, "effective_density_of_valence_states_at_300_K_per_cm3": 1.3e+19, "valence_top_at": "zone-boundary point k = (0, 0, 1.5)", "distance_to_the_next_valence_band_eV": 0.94}, "ground_state": {"method": "r²SCAN+rVV10", "program": "dft", "energy_above_hull_meV_per_atom": 34, "magnetic_order": "none"}, "notes_on_the_results": {"notes": ["HSE06 puts the conduction bottom at zone-boundary point k = (0, 0.5, 1), so the electrons' masses may differ from these.", "The remaining notes are on the crystal's structure and ground state.", "At its size, the gap in r²SCAN+rVV10 is typically 20 to 40% too narrow, by our tests, and can be under half the real one."]}, "run_times": {"this_property": ["r²SCAN+rVV10 single point with band energies (6 atoms, 169 k-points, bands at 49 k-points): 9 s on 4 vCPUs (Intel Xeon).", "r²SCAN+rVV10 single point with band energies, 5 runs (6 atoms, 169 k-points): from 4 s (bands at 209 k-points) to 15 s (bands at 320 k-points) on 16 vCPUs, summing to 39 s.", "BoltzTraP2, band interpolation and Boltzmann transport (6 atoms, 2 bands, 722 irreducible k-points): 24 s on 4 vCPUs (AMD EPYC).", "Together these used 13 vCPU-minutes."]}}